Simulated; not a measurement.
{"formula": "CoNiAs2", "space_group": "P-3m1", "property": "electric field gradients and quadrupole couplings", "method": {"name": "r²SCAN", "program": "our DFT code", "known_error": "In our tests on 74 crystals, none a known magnet or with a U, 83 quadrupole couplings lay typically 10% from the measured ones, but small ones can be far off, and in four salts with nearly degenerate d orbitals Fe's Mössbauer splittings were mostly 1.6 to 3 times too large."}, "notes": ["The gradients are for atoms at rest. Vzz is the tensor's principal value of largest size. A coupling is the size of eQVzz/h, for the isotope's tabulated quadrupole moment Q (Stone, IAEA, INDC(NDS)-0833, 2021).", "The gradient at Ni is less sure than the known error says. In our repeats of gradients over 0.3 × 10²¹ V/m² that passed our other checks, our DFT code's and VASP's sizes differed by over a quarter at 17 of 48 sites of Ni and 12 of 44 of Ir, against 4% of all others.", "The gradients are those of the magnetic state, whose order, uneven filling of the orbitals or slight distortion can give a site a gradient or an asymmetry that the structure's symmetry forbids. Where it makes a site's atoms differ, the largest is given. An NQR line leaves out the hyperfine field of that order, which would split it.", "The remaining notes are on the crystal's structure and ground state.", "r²SCAN puts the magnetic metals Cr, Fe and Co too low in energy beside many of their compounds, so one that has been made can seem unstable, most of all where that element is among its competing phases."], "caution": "Some of these results are doubtful; see the notes after them.", "values": {"sites": {"Co": {"Vzz_1e21_V_per_m2": 0.79, "asymmetry": 0.99, "isotope": "59Co", "quadrupole_coupling_size_MHz": 8.0, "highest_NQR_line_MHz": 1.53}, "Ni": {"Vzz_1e21_V_per_m2": -2.0, "asymmetry": 0.05, "isotope": "61Ni", "quadrupole_coupling_size_MHz": 7.83, "highest_NQR_line_MHz": 3.91}, "As": {"Vzz_1e21_V_per_m2": 5.9, "asymmetry": 0.06, "Vzz_axis": "along c", "isotope": "75As", "quadrupole_coupling_size_MHz": 44.4, "highest_NQR_line_MHz": 22.2}}}, "structure": {"cell": {"a": 3.571, "c": 4.99}, "sites": [["Co", "1a", 0, 0, 0], ["Ni", "1b", 0, 0, 0.5], ["As", "2d", "1/3", "2/3", 0.2415]], "relaxed_in": "r²SCAN", "starting_structure": "a calculated one from the Materials Project"}, "ground_state": {"method": "r²SCAN", "program": "our DFT code", "energy_above_hull_meV_per_atom": 43, "magnetic_order": "antiferromagnetic", "kind_of_order_is_decided_in_this_method": false}, "notes_on_the_results": {"notes": ["By Löwdin's projections, As's p orbital along the axis of Vzz holds 1.17 electrons, and the two across it 1.23 each on average. These counts move charge from anions to cations, so they compare only between sites with like neighbours, and to about 0.03 electron. In our tests an imbalance of under 0.2 electron followed the gradient poorly.", "At Co and Ni, a coarser mesh of k-points may change the gradient by up to a quarter, or by 0.04 × 10²¹ V/m² where it is small.", "Where the asymmetry is near 1, Vzz's sign and axis say little.", "The remaining notes are on the crystal's structure and ground state.", "The magnetic order is undecided, since the lowest states are too close to rank with confidence. DFT often gives a metal weak moments that the real one lacks, so this one's may not be real."]}, "run_times": {"this_property": ["Our DFT code, r²SCAN single point with electric field gradients, 2 runs (8 atoms, spin-polarised): 2.0 min (1,638 k-points) and 5.3 min (3,600 k-points) on 16 vCPUs (AMD EPYC).", "Our DFT code, r²SCAN single point (8 atoms, 2,250 k-points, spin-polarised): 4.5 min on 16 vCPUs (AMD EPYC).", "Together these used 3.2 vCPU-hours."]}}